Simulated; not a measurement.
{"formula": "Pu2Ir5B4", "space_group": "Fmmm", "property": "orbital make-up of the electronic states", "method": {"name": "r²SCAN, with Löwdin's projections of the states", "program": "our DFT code", "known_error": "In our tests on 61 crystals, our DFT code and VASP agreed within 0.05 eV on a centre and 1 point on a share nine times in ten, but another choice of orbitals often changes a share by 10 to 60% of itself, and typically moves a centre by 0.1 eV, or by 0.3 for an early metal's d and 0.7 for a metal's p."}, "notes": ["Our DFT code projects the states on free atoms' orbitals, made orthogonal by Löwdin's method, and our own script averages over energy, so counts and shares are approximate.", "A shell's centre is the mean energy of the middle 80% of its filled states, over all its element's atoms, and its marks are the means around their 10% and 90% points. Its count includes its share of the bonds, so a formally empty shell has one too.", "Energies are from the Fermi level, and states are counted down to −12 eV, or −17 for Pu 6d and B 2p. A shell may have gaps between its marks, so its centre is a mean and needn't be a level. Weight in a distant band can pull a mark far out, and the centre too.", "In reality the 5f states of Pu are much changed by spin–orbit coupling and by correlation, which are left out, so their figures are only a rough guide.", "Densities of states are of both spins, and are converged to about 5%, except beside narrow peaks and in dips. Those at the Fermi level are averaged over about 0.1 eV, so beside a steep edge they take in its tail.", "The rest of the states lies in shells that aren't named, such as most elements' outer s, or in no orbital, as between the atoms. Most metals' empty p shells aren't projected on, so their neighbours' counts and shares take in part of that weight.", "The d shell of Pu is wide enough to take in part of the neighbours' states, so its weight in the filled states and at the Fermi level can be too high.", "These states are calculated without spin–orbit coupling, which would split Ir 5d.", "The remaining notes are on the crystal's structure and ground state.", "A partly filled 5f shell has several states in r²SCAN, and a calculation can end in one that is up to 0.1 eV per atom above the lowest, with another gap and another ranking of the magnetic orders. In our tests, r²SCAN's volumes for metals with moments on plutonium ran from 6% too small to 10% too large.", "The ground state's moments on plutonium are the spins alone, without the orbital moments that spin–orbit coupling brings. The real moments on plutonium, and their order, may be quite different, and in many such metals they vanish.", "DFT can miss strong correlation in the 5f bands of plutonium, so the real states at the Fermi level may be quite different.", "r²SCAN can give a metal moments that are too large, or that the real one lacks, and can choose the wrong order."], "values": {"filled_shells": {"Pu 6d": {"electrons_per_atom": 2.3, "centre_eV": -3.98, "lower_mark_eV": -9.2, "upper_mark_eV": -0.8}, "Pu 5f": {"electrons_per_atom": 5.4, "centre_eV": -1.16, "lower_mark_eV": -2.3, "upper_mark_eV": -0.4}, "Ir 5d": {"electrons_per_atom": 7.8, "centre_eV": -4.18, "lower_mark_eV": -7.4, "upper_mark_eV": -1.8}, "B 2p": {"electrons_per_atom": 2.4, "centre_eV": -5.01, "lower_mark_eV": -7.8, "upper_mark_eV": -1.7}}, "states_at_the_fermi_level_per_eV_per_atom": 0.42, "mean_states_per_eV_per_atom_in_ranges_from_the_fermi_level": {"−1.5 to 0 eV": 0.72, "−0.3 to 0 eV": 0.33, "0 to 0.3 eV": 0.79, "0 to 1.5 eV": 0.62}, "shares_at_the_fermi_level_percent": {"Pu 5f": 70, "Ir 5d": 14, "Pu 6d": 8, "B 2p": 4, "the rest": 4}, "states_at_the_fermi_level_per_eV_per_atom_of_its_element": {"Pu 6d": 0.18, "Pu 5f": 1.63, "Ir 5d": 0.13, "B 2p": 0.051}}, "structure": {"cell": {"a": 5.503, "b": 9.929, "c": 11.278}, "sites": [["Pu", "8i", 0, 0, 0.3613], ["Ir", "4a", 0, 0, 0], ["Ir", "8e", 0.25, 0.25, 0], ["Ir", "8f", 0.25, 0.25, 0.25], ["B", "16m", 0, 0.1582, 0.1319]], "relaxed_in": "r²SCAN", "starting_structure": "a calculated one from the Open Quantum Materials Database"}, "ground_state": {"method": "r²SCAN", "program": "our DFT code", "energy_above_hull_meV_per_atom": 0, "magnetic_order": "ferromagnetic"}, "notes_on_the_results": {"notes": ["Within 1.5 eV of the Fermi level the density of states, per eV and atom and averaged over about 0.1 eV, is highest (1.26) at −1.15 eV. Within 1.5 eV of the Fermi level it is lowest (0.32) at −0.30 eV."]}, "run_times": {"this_property": ["Our DFT code, r²SCAN single point with density of states (11 atoms, 8×8×8 k-mesh, 15×15×15 k-mesh for the density of states, spin-polarised): 2.1 min on 16 vCPUs (Intel Xeon)."]}}